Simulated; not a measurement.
{"fragment": "SiF2CH3", "formula": "SiCH3F2", "face": "CoSi(100)", "about": "Part of a network of reactions for the thermal atomic layer deposition of CoSi on itself. The slab was cut from the crystal at rev-vdW-DF2's lattice (a = 4.419 Å), and is 7.5 Å thick, with its lowest 50% of atoms held and Co and Si outermost. In rev-vdW-DF2 it had the lowest surface energy, by only 1 to 3%, of 29 endings of 6 low-index faces that aren't polar, each in its smallest cell, at chemical potentials midway between those of the film's equilibria with its two neighbouring solids. In rev-vdW-DF2's tests of this slab with Cl, CO and an adatom, a finer k-mesh than the energies' moved an energy of adsorption by up to 0.008 eV (0.5%), a wider cell (where the site was the same) by 0.005 eV (0.3%), and more held layers by 0.01 eV (0.7%), where the percentages are of those energies' mean size. The clean slab has no moment in rev-vdW-DF2, but r²SCAN+rVV10 has a magnetic state that is 20 meV an atom lower, which isn't used.", "method": "Plane-wave PAW DFT. rev-vdW-DF2 made the structures and vibrations, from starts that learned potentials proposed, and r²SCAN+rVV10, optB88-vdW and RPBE are single points on those structures. optB88-vdW is close kin to rev-vdW-DF2, so their agreement shows little, and RPBE has no dispersion, so it binds large fragments too weakly. A star marks what is adsorbed. Each fragment is alone in its cell on a clean face, where a film that grows is crowded and rough. Energies are electronic, with no zero-point energy unless they say so. The slab is Co48Si48, with its lowest 48 atoms held, in a cell of 1.17 nm² by 25 Å, with a dipole correction. Its k-mesh is 2×2 shifted for structures and 3×3 for energies, which are extrapolated from a Gaussian smearing of 0.2 eV. Each energy had a search for lower electronic states. rev-vdW-DF2's also tested for a magnet, and the other methods have spin only where it found one. Free molecules and solids were relaxed in rev-vdW-DF2 too, in cells and meshes of their own, and each method has one cutoff for them and the slab. Atoms count as bonded within 1.22 times the sum of their covalent radii plus 0.1 Å, and hollows of different stacking aren't told apart. Wavenumbers are with the slab held still, so by the reduced mass the stretch of a bond to one of its atoms is too low, by up to about half where that atom is much the lighter.", "search": "The learned potential PET-MAD relaxed 56 starts, which were made by docking it at random sites. It then tried 32 changes to the lowest. Another learned potential relaxed 96 more starts. DFT relaxed 5 of the proposed structures.", "known_errors": ["Against 9 binding energies of H, O and small molecules on Ru, Rh and Ir, derived from measurements, the mean absolute error was 0.33 eV (29% of the mean size) in rev-vdW-DF2, 0.49 (43%) in r²SCAN+rVV10, 0.33 (29%) in optB88-vdW and 0.29 (25%) in RPBE. In rev-vdW-DF2, all of them were too strong. RPBE's error is mostly that of NH₃ and two alkanes, which it binds too weakly or not at all. In rev-vdW-DF2, 7 differences between them of over 0.2 eV (0.61 on average) were 25% off, and 100% had the right sign. So rev-vdW-DF2 missed our pass mark (0.2 eV and 25%, with differences under 50% off and 85% right in sign). Trends between faces are barely tested. No measured case had a halogen, a precursor or a large ligand, or was on Mo or a compound.", "A random 75 early fragments were searched again, about three times as hard and from another seed. In rev-vdW-DF2 that found a state over 0.1 eV lower (3% of a mean formation energy) in 6 of them, by at most 0.8 eV. The larger ones among them had had about 50 to 65 starts on PET-MAD, where later ones have 112."], "formation_energy_eV": {"reaction": "CH4(g) + SiH4(g) + 2 HF(g) → SiF2CH3* + 3.5 H2(g)", "rev-vdW-DF2": -3.35, "r²SCAN+rVV10": -3.58, "optB88-vdW": -3.51, "RPBE": -2.43, "range": "1.15 eV, 36% of their mean size (0.23 eV without RPBE)", "signs": "agree"}, "in_rev-vdW-DF2": {"bonded": "Si to 1 Co", "bonds_to_the_slab_Å": {"Si5–Co(s)": [2.25]}, "own_bonds_Å": {"C1–H2": 1.1, "C1–H3": 1.1, "C1–H4": 1.1, "C1–Si5": 1.87, "Si5–F6": 1.63, "Si5–F7": 1.63}, "bader_charge_e": 0.01, "bader_charges_e": {"C1": -0.7, "H2": 0.03, "H3": 0.01, "H4": 0.01, "Si5": 2.4, "F6": -0.87, "F7": -0.87}, "work_function_eV": {"clean": 4.79, "with_it": 5.17}, "d_band_centre_of_the_bonded_atoms_when_clean_eV": -1.05, "largest_move_of_a_slab_atom_Å": 0.08, "wavenumbers_cm-1": "22 30 42 142 147 166 170 229 297 364 664 740 754 786 825 1225 1394 1399 2935 3018 3023", "structure_Å": "C1 0.00 0.00 3.34; H2 0.17 0.27 4.39; H3 0.24 -1.07 3.20; H4 -1.07 0.15 3.10; Si5 1.07 1.05 2.22; F6 2.60 0.85 2.73; F7 0.76 2.60 2.65; Co(s) 0.88 0.74 0.00"}, "run_times": ["a search for a fragment's poses with the learned potential PET-MAD (103 atoms): 301 s on 16 vCPUs (AMD EPYC).", "relaxations with a learned potential, and not DFT (103 atoms): 12 s on one shared H100.", "rev-vdW-DF2 relaxation of a slab, 6 runs (96 to 103 atoms): 26 to 791 s each on 16 vCPUs (AMD EPYC, Intel Xeon).", "rev-vdW-DF2 single point on a slab, with a search for lower electronic states, 3 runs (96 to 103 atoms): 18 to 683 s each on 16 vCPUs (AMD EPYC, Intel Xeon).", "r²SCAN+rVV10 single point on a slab, with a search for lower electronic states, 2 runs (96 to 103 atoms): 149 to 173 s each on 16 vCPUs (AMD EPYC).", "optB88-vdW single point on a slab, with a search for lower electronic states, 2 runs (96 to 103 atoms): 42 to 144 s each on 16 vCPUs (AMD EPYC, Intel Xeon).", "RPBE single point on a slab, with a search for lower electronic states, 2 runs (96 to 103 atoms): 36 to 53 s each on 16 vCPUs (AMD EPYC).", "rev-vdW-DF2 force constants of an adsorbate by finite differences in the DFT code, 2 runs (103 atoms): 268 to 741 s each on 16 vCPUs (AMD EPYC, Intel Xeon)."]}